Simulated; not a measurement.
{"formula": "TaNbInC", "space_group": "P-6m2", "property": "orbital make-up of the electronic states", "method": {"name": "r²SCAN, with Löwdin's projections of the states", "program": "our DFT code", "known_error": "In our tests on 61 crystals, our DFT code and VASP agreed within 0.05 eV on a centre and 1 point on a share nine times in ten, but another choice of orbitals often changes a share by 10 to 60% of itself, and typically moves a centre by 0.1 eV, or by 0.3 for an early metal's d and 0.7 for a metal's p."}, "notes": ["Our DFT code projects the states on free atoms' orbitals, made orthogonal by Löwdin's method, and our own script averages over energy, so counts and shares are approximate.", "A shell's centre is the mean energy of the middle 80% of its filled states, over all its element's atoms, and its marks are the means around their 10% and 90% points. Its count includes its share of the bonds, so a formally empty shell has one too.", "Energies are from the Fermi level, and states are counted down to −17 eV. A shell may have gaps between its marks, so its centre is a mean and needn't be a level. Weight in a distant band can pull a mark far out, and the centre too.", "Densities of states are of both spins, and are converged to about 5%, except beside narrow peaks and in dips. Those at the Fermi level are averaged over about 0.1 eV, so beside a steep edge they take in its tail.", "The rest of the states lies in shells that aren't named, such as most elements' outer s, or in no orbital, as between the atoms. Most metals' empty p shells aren't projected on, so their neighbours' counts and shares take in part of that weight.", "These states are calculated without spin–orbit coupling, which would split In 5p and Ta 5d."], "values": {"filled_shells": {"Ta 5d": {"electrons_per_atom": 3.9, "centre_eV": -3.48, "lower_mark_eV": null, "upper_mark_eV": -0.7}, "Nb 4d": {"electrons_per_atom": 4.1, "centre_eV": -3.19, "lower_mark_eV": -7.9, "upper_mark_eV": -0.6}, "In 5s": {"electrons_per_atom": 1.1, "centre_eV": -6.24, "lower_mark_eV": -9.1, "upper_mark_eV": -3.0}, "In 5p": {"electrons_per_atom": 2.2, "centre_eV": -3.58, "lower_mark_eV": -7.8, "upper_mark_eV": -1.4}, "C 2p": {"electrons_per_atom": 3.2, "centre_eV": -5.07, "lower_mark_eV": -6.6, "upper_mark_eV": -3.6}}, "states_at_the_fermi_level_per_eV_per_atom": 0.4, "mean_states_per_eV_per_atom_in_ranges_from_the_fermi_level": {"−1.5 to 0 eV": 0.35, "−0.3 to 0 eV": 0.46, "0 to 0.3 eV": 0.37, "0 to 1.5 eV": 0.55}, "shares_at_the_fermi_level_percent": {"Nb 4d": 46, "Ta 5d": 39, "In 5p": 8, "C 2p": 4, "the rest": 3}, "states_at_the_fermi_level_per_eV_per_atom_of_its_element": {"Ta 5d": 0.63, "Nb 4d": 0.73, "In 5s": 0.004, "In 5p": 0.13, "C 2p": 0.063}}, "structure": {"cell": {"a": 3.165, "c": 14.447}, "sites": [["Ta", "2g", 0, 0, 0.3336], ["Nb", "2h", "1/3", "2/3", 0.1677], ["In", "1a", 0, 0, 0], ["In", "1d", "1/3", "2/3", 0.5], ["C", "2i", "2/3", "1/3", 0.2519]], "relaxed_in": "r²SCAN", "starting_structure": "a calculated one from the Open Quantum Materials Database"}, "ground_state": {"method": "r²SCAN", "program": "our DFT code", "energy_above_hull_meV_per_atom": 27, "magnetic_order": "none"}, "notes_on_the_results": {"notes": ["Part of Ta 5d lies far down, among the s bands, which pull its lower mark down to −8.4 eV, so that isn't given as a value.", "Within 1.5 eV of the Fermi level the density of states, per eV and atom and averaged over about 0.1 eV, is highest (0.74) at +1.05 eV. Within 1.5 eV of the Fermi level it is lowest (0.23) at −0.55 eV."]}, "run_times": {"this_property": ["Our DFT code, r²SCAN single point with density of states (8 atoms, 507 k-points, 2,880-point k-mesh for the density of states): 61 s on 4 vCPUs (AMD EPYC)."]}}